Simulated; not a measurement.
{"formula": "IrPd2Pt6", "space_group": "C2/m", "property": "magnetocrystalline anisotropy and orbital moments", "method": {"name": "r²SCAN with spin–orbit coupling, in the projected form, by second variation, summed by tetrahedra, without the spins' canting", "program": "dft", "known_error": "On 20 ferromagnetic metals in our tests, given their measured structures and orders, it had the measured easy direction for 16 and the anisotropy constant within a factor of two for 10, but another order can reverse its sign. r²SCAN has no unique form for spins that can tilt. On 60 random magnets with small cells, in the DFT code but with smearing, older PAW data and coarser k-meshes, the spin–orbit part in its multicollinear form, which we trust less, differed from the projected form's by a median of 21%, and had the other sign for 6."}, "notes": ["With so heavy an element, second variation can be a third off a self-consistent result.", "The anisotropy is for 0 K, and includes the dipolar energy. We haven't tested the orbital moments against measurements.", "An element's sites are numbered as they come in the structure."], "caution": "The crystal's structure or ground state is in some doubt; see the notes after the results.", "values": {"anisotropy_constant_MJ_per_m3": 1.36, "anisotropy_energy_meV_per_magnetic_atom": 1.1, "easy_axis": "[101]", "hard_axis": "c", "direction_is_clear_of_the_k_point_error": true, "spin_magnetisation_T": 0.11, "orbital_moments_μB": {"spins along [101]": {"Ir": 0.078, "Pd": -0.002, "Pt1": 0.017, "Pt2": 0.042, "Pt3": 0.02}, "spins along b": {"Ir": 0.068, "Pd": -0.009, "Pt1": 0.024, "Pt2": 0.047, "Pt3": 0.017}}}, "structure": {"cell": {"a": 14.382, "b": 2.77, "c": 8.333, "beta": 125.18}, "sites": [["Ir", "2a", 0, 0, 0], ["Pd", "4i", 0.3341, 0, 0.9997], ["Pt", "4i", 0.0014, 0, 0.6698], ["Pt", "4i", 0.3331, 0, 0.3323], ["Pt", "4i", 0.336, 0, 0.6727]], "relaxed_in": "r²SCAN", "starting_structure": "a calculated one from the Alexandria database"}, "ground_state": {"method": "r²SCAN", "program": "dft", "energy_above_hull_meV_per_atom": 56, "magnetic_order": "ferromagnetic", "kind_of_order_is_decided_in_this_method": false}, "notes_on_the_results": {"notes": ["Spin–orbit coupling is added to the collinear state by second variation. In r²SCAN the spin moments within atomic spheres are Ir 0.33, Pd 0.15, Pt1 0.11, Pt2 0.13, Pt3 0.09 μB.", "The easiest direction is [101]. Spins along b cost 1.15 meV per magnetic atom more, and along c, the hardest, 1.33. The barrier between the first two is K = 1.36 MJ/m³, to within about 0.22 from the k-points and how they are summed.", "In meV per magnetic atom, the energy along b less that along [101] is made of +0.78 from spin–orbit coupling in second variation with smearing, +0.37 from removing the smearing and +0.00 from the dipolar fields between the atoms (without a sample's shape). Half the change in each element's spin–orbit energy is Ir +1.03, Pd −0.17, Pt −0.12. That splits what two elements cause together equally between them, and would add up to the first part if second order were exact.", "Orbital moments are means over a site's atoms, projected on orthogonalised (Löwdin) atomic orbitals, in second variation, and positive where parallel to the atom's spin.", "The anisotropy field 2|K|/M would be 31.5 T and the hardness 12.06, but no field, magnetic hardness or energy product is given as a value where μ₀M is under 0.2 T.", "The dipolar part is summed over the spin density of the run without spin–orbit coupling. It leaves out each atom's field on itself, taking an atom to be all the points that lie nearest to it.", "In its projected form, r²SCAN sees the spin density only along the direction that is being tested, so a tilt of the spins away from that direction has no exchange field. Symmetry lets the spins cant when they lie along some of these directions. The projected form leaves out the energy of that canting, which can exceed the whole anisotropy, and reverse its sign.", "The finest k-mesh has 10,125 points. The directions' energies are summed on it by tetrahedra, which have no smearing but converge more slowly with the k-mesh. The density, the spin and orbital moments and the elements' shares have a Gaussian smearing of 0.1 eV. The PAW data and the cutoff, of 627 eV, are the defaults of the DFT code.", "The remaining notes are on the crystal's structure and ground state.", "The magnetic order is undecided, since the lowest states are too close to rank with confidence. DFT often gives a metal weak moments that the real one lacks, so this one's may not be real.", "The moments vanish in a run with spin–orbit coupling, so the magnetic order that is given may exist only without it."]}, "run_times": {"this_property": ["r²SCAN single point (9 atoms, 375 k-points, spin-polarised): 53 s on 8 vCPUs (Intel Xeon).", "NumPy and SciPy, dipolar sum over the spin density: 5 s on 8 vCPUs (Intel Xeon).", "r²SCAN single point with force-theorem magnetic anisotropy, continued from the converged state, 2 runs (9 atoms, 375 k-points, spin-polarised): 6.5 min (3,000-point k-mesh for the non-self-consistent bands) and 16 min (10,125-point k-mesh for the non-self-consistent bands) on 8 vCPUs (Intel Xeon).", "Together these used 3.1 vCPU-hours."]}}